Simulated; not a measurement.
{"formula": "Nb12In3Sn", "space_group": "Pmmm", "property": "plasma frequency and Fermi velocity", "method": {"name": "r²SCAN", "program": "The DFT code and BoltzTraP2 26.3.1", "known_error": "In our tests on 28 metals, its plasma frequencies missed the measured ones by 13% in the median and were mostly too high, most of all in the magnets Fe and FeSn, at 1.7 and 2.6 times the measured."}, "notes": ["BoltzTraP2 interpolated the bands from 5517 irreducible k-points. The sums over the Fermi surface are at 300 K, without spin–orbit coupling. The plasma frequency is Drude's, unscreened. All electrons are taken to have one mean free path λ, which isn't calculated. Correlations that make electrons heavier are left out.", "These are the figures of the magnetic order that is given, and can change much with that order."], "caution": "The crystal's structure or ground state is in some doubt; see the notes after the results.", "values": {"plasma_frequency_eV": 3.31, "rms_fermi_velocity_1e5_m_per_s": 2.27, "resistivity_times_mean_free_path_1e-16_ohm_m2": 11.3, "lowest_plasma_frequency_eV": 3.28, "highest_plasma_frequency_eV": 3.36, "resistivity_times_mean_free_path_along_best_axis_1e-16_ohm_m2": 10.9, "resistivity_times_mean_free_path_along_worst_axis_1e-16_ohm_m2": 11.7, "spin_polarisation_of_current_percent": -3}, "structure": {"cell": {"a": 5.307, "b": 5.309, "c": 10.61}, "sites": [["Nb", "2m", 0, 0.2507, 0], ["Nb", "2n", 0, 0.2513, 0.5], ["Nb", "2s", 0.5, 0, 0.1236], ["Nb", "2s", 0.5, 0, 0.3745], ["Nb", "4x", 0.2503, 0.5, 0.2506], ["In", "1f", 0.5, 0.5, 0], ["In", "2q", 0, 0, 0.2504], ["Sn", "1h", 0.5, 0.5, 0.5]], "relaxed_in": "r²SCAN", "starting_structure": "a calculated one from the Alexandria database"}, "ground_state": {"method": "r²SCAN", "program": "dft", "energy_above_hull_meV_per_atom": 27, "magnetic_order": "ferromagnetic", "kind_of_order_is_decided_in_this_method": false}, "notes_on_the_results": {"notes": ["The plasma frequency is 3.36 eV along b, 3.28 along a and 3.28 along c, with a root mean square of 3.31.", "The resistivity times λ is 10.9 × 10⁻¹⁶ Ω m² along b, 11.2 along a and 11.7 along c, with a harmonic mean of 11.3.", "The mean plasma frequency is 2.30 eV for the majority spin and 2.38 eV for the minority spin, which add in squares. In these sums the two spins have 0.87 and 0.64 states per eV and atom, with root-mean-square velocities of 2.08 and 2.51 × 10⁵ m/s. With one relaxation time, the current's spin polarisation is 3%, in favour of the minority spin.", "The remaining notes are on the crystal's structure and ground state.", "The magnetic order is undecided, since the lowest states are too close to rank with confidence. DFT often gives a metal weak moments that the real one lacks, so this one's may not be real.", "The moments vanish in a run with spin–orbit coupling, so the magnetic order that is given may exist only without it."]}, "run_times": {"this_property": ["r²SCAN single point with band energies, 26 runs (16 atoms, 294 k-points, spin-polarised): from 40 s (bands at 50 k-points) to 1.8 min (bands at 320 k-points) on 16 vCPUs (AMD EPYC), summing to 32 min.", "BoltzTraP2, band interpolation and Boltzmann transport, 5 runs (16 atoms): from 5 s (29 bands, 50 irreducible k-points) to 32 s (30 bands, 2,047 irreducible k-points) on 4 vCPUs, summing to 62 s.", "BoltzTraP2, band interpolation and Boltzmann transport (16 atoms, 31 bands, 5,517 irreducible k-points): 2.0 min on 32 vCPUs (AMD EPYC).", "Together these used 9.6 vCPU-hours."]}}